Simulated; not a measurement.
{"formula": "Sn4O(PO4)2", "space_group": "P2_1/c", "property": "orbital make-up of the electronic states", "method": {"name": "r²SCAN, with Löwdin's projections of the states", "program": "our DFT code", "known_error": "In our tests on 61 crystals, our DFT code and VASP agreed within 0.05 eV on a centre and 1 point on a share nine times in ten, but another choice of orbitals often changes a share by 10 to 60% of itself, and typically moves a centre by 0.1 eV, or by 0.3 for an early metal's d and 0.7 for a metal's p."}, "notes": ["Our DFT code projects the states on free atoms' orbitals, made orthogonal by Löwdin's method, and our own script averages over energy, so counts and shares are approximate.", "A shell's centre is the mean energy of the middle 80% of its filled states, over all its element's atoms, and its marks are the means around their 10% and 90% points. Its count includes its share of the bonds, so a formally empty shell has one too.", "What a shell has below the lowest energy that is counted, as in the 2s bands of N, O and F, is left out, so its count can be short.", "Energies are from the valence-band top, and states are counted down to −12 eV, or −17 for Sn 5s. A shell may have gaps between its marks, so its centre is a mean and needn't be a level. Weight in a distant band can pull a mark far out, and the centre too.", "The shares of the highest filled and the lowest empty state are means over any states that are degenerate with them. Those within 0.3 eV can differ, since a flatter band nearby can outweigh that state.", "The rest of the states lies in shells that aren't named, such as most elements' outer s, or in no orbital, as between the atoms.", "These states are calculated without spin–orbit coupling, which would split Sn 5p.", "The remaining notes are on the crystal's structure and ground state.", "A crystal with this formula and space group has been made, but this one began from another, predicted structure, and needn't have the same arrangement of atoms.", "The gap in r²SCAN is typically 20 to 30% too narrow, by our tests."], "structure": {"cell": {"a": 9.511, "b": 7.155, "c": 14.867, "beta": 109.22}, "sites": [["Sn", "4e", 0.0533, 0.2294, 0.3624], ["Sn", "4e", 0.2877, 0.0541, 0.6011], ["Sn", "4e", 0.3033, 0.5745, 0.5865], ["Sn", "4e", 0.3342, 0.7509, 0.3166], ["P", "4e", 0.034, 0.7061, 0.3814], ["P", "4e", 0.3688, 0.2483, 0.3218], ["O", "4e", 0.0185, 0.0031, 0.1195], ["O", "4e", 0.0906, 0.1603, 0.6207], ["O", "4e", 0.082, 0.7473, 0.2915], ["O", "4e", 0.1739, 0.743, 0.4679], ["O", "4e", 0.2542, 0.7064, 0.1672], ["O", "4e", 0.2427, 0.1372, 0.8396], ["O", "4e", 0.3118, 0.0495, 0.2913], ["O", "4e", 0.4142, 0.1524, 0.7425], ["O", "4e", 0.4904, 0.7472, 0.0891]], "relaxed_in": "r²SCAN", "starting_structure": "a calculated one from the Alexandria database"}, "values": {"filled_shells": {"Sn 5s": {"electrons_per_atom": 1.7, "centre_eV": -3.78, "lower_mark_eV": -8.5, "upper_mark_eV": -0.3}, "Sn 5p": {"electrons_per_atom": 1.1, "centre_eV": -3.46, "lower_mark_eV": -7.4, "upper_mark_eV": -0.5}, "P 3p": {"electrons_per_atom": 1.1, "centre_eV": -6.3, "lower_mark_eV": -8.0, "upper_mark_eV": -3.8}, "O 2p": {"electrons_per_atom": 5.0, "centre_eV": -4.05, "lower_mark_eV": -7.8, "upper_mark_eV": -1.7}}, "shares_within_0.3_eV_of_the_valence_band_top_percent": {"Sn 5s": 43, "O 2p": 37, "Sn 5p": 17, "P 3p": 1, "the rest": 2}, "shares_within_0.3_eV_of_the_conduction_band_bottom_percent": {"Sn 5p": 72, "O 2p": 8, "Sn 5s": 4, "P 3p": 1, "the rest": 15}, "shares_of_the_highest_filled_state_percent": {"Sn 5s": 43, "O 2p": 41, "Sn 5p": 14, "the rest": 2}, "shares_of_the_lowest_empty_state_percent": {"Sn 5p": 74, "O 2p": 7, "Sn 5s": 3, "P 3p": 1, "the rest": 15}}, "ground_state": {"method": "r²SCAN", "program": "our DFT code", "energy_above_hull_meV_per_atom": 15, "magnetic_order": "none"}, "notes_on_the_results": {"notes": ["The remaining notes are on the crystal's structure and ground state.", "Another structure of this formula, one from the Materials Project in space group P2_1/c too but with its atoms arranged differently, lies 12 meV per atom below the crystal."]}, "run_times": {"this_property": ["Our DFT code, r²SCAN single point with density of states (60 atoms, 36 k-points, 192-point k-mesh for the density of states): 2.6 min on 16 vCPUs (AMD EPYC)."]}}